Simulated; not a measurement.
{"formula": "BiVO4", "space_group": "I4_1/a", "property": "formation and cohesive energy", "units": {"formation energy": "eV per atom", "cohesive energy": "eV per atom"}, "notes": ["These energies are for 0 K, without zero-point motion, and without spin–orbit coupling unless their method names it.", "The starting structure is a calculated one from the Materials Project, with 12 atoms in the primitive cell.", "The ground states with a U are in PBE+U (U = 2.4 eV on V).", "A method without structure_from relaxed the crystal itself. Its time sums all of its runs on this crystal, with any search of magnetic orders. A method with structure_from starts from that ground state, whose runs its time leaves out, and so does one with relaxed_again_from, which then relaxes the crystal by its own method. Runs on elements and free atoms, which many crystals share, are mostly left out too. Machines differ, so like runs' times can differ severalfold. K-points are counted before symmetry."], "calculated": {"the local density approximation": [{"method": "LDA", "program": "our DFT code", "notes": ["Its PAW files were made for PBE, and in tests two programs' LDA formation energies typically differed by 0.01 eV per atom, and by 0.02 in oxides."], "values": {"formation energy": -2.249}, "vCPU_hours": 0.076, "longest_run": "Our DFT code, LDA single point with band energies (12 atoms, 75 k-points, bands at 45 k-points): 12 s on 4 vCPUs (Intel Xeon)"}], "GGAs": [{"method": "BLYP", "program": "our DFT code", "values": {"formation energy": -2.038}, "vCPU_hours": 0.11, "longest_run": "Our DFT code, BLYP relaxation (12 atoms, 75 k-points, 7 steps): 18 s on 4 vCPUs (Intel Xeon)"}, {"method": "PBE", "program": "VASP 6.6.1", "values": {"formation energy": -1.955}}, {"method": "PBE", "program": "our DFT code", "values": {"formation energy": -1.955}, "vCPU_hours": 0.084, "longest_run": "Our DFT code, PBE single point with band energies (12 atoms, 75 k-points, bands at 60 k-points): 18 s on 4 vCPUs (Intel Xeon)"}, {"method": "PBEsol", "program": "our DFT code", "values": {"formation energy": -2.014}, "vCPU_hours": 0.078, "longest_run": "Our DFT code, PBEsol single point with band energies (12 atoms, 75 k-points, bands at 82 k-points): 14 s on 4 vCPUs (AMD EPYC)"}, {"method": "PBEsol", "program": "VASP 6.6.1", "values": {"formation energy": -2.019}}, {"method": "revPBE", "program": "our DFT code", "values": {"formation energy": -1.813}, "vCPU_hours": 0.083, "longest_run": "Our DFT code, revPBE single point with band energies (12 atoms, 75 k-points, bands at 60 k-points): 16 s on 4 vCPUs (Intel Xeon)"}, {"method": "RPBE", "program": "our DFT code", "values": {"formation energy": -1.808}, "vCPU_hours": 0.082, "longest_run": "Our DFT code, RPBE relaxation (12 atoms, 75 k-points, 6 steps): 12 s on 4 vCPUs (AMD EPYC)"}], "GGAs with dispersion forces": [{"method": "BEEF-vdW", "program": "VASP 6.6.1", "values": {"formation energy": -1.978}}, {"method": "optB86b-vdW", "program": "VASP 6.6.1", "values": {"formation energy": -2.12}}, {"method": "optB88-vdW", "program": "VASP 6.6.1", "values": {"formation energy": -2.19}}, {"method": "PBE+D3", "program": "our DFT code", "values": {"formation energy": -1.987}, "vCPU_hours": 0.078, "longest_run": "Our DFT code, PBE+D3 single point with band energies (12 atoms, 75 k-points, bands at 35 k-points): 11 s on 4 vCPUs (AMD EPYC)"}, {"method": "rev-vdW-DF2", "program": "VASP 6.6.1", "values": {"formation energy": -2.106}}, {"method": "revPBE+D3", "program": "our DFT code", "values": {"formation energy": -1.882}, "vCPU_hours": 0.091, "longest_run": "Our DFT code, revPBE+D3 relaxation (12 atoms, 75 k-points, 6 steps): 16 s on 4 vCPUs (Intel Xeon)"}, {"method": "rVV10", "program": "VASP 6.6.1", "values": {"formation energy": -2.158}}, {"method": "vdW-DF-cx", "program": "VASP 6.6.1", "values": {"formation energy": -2.058}}, {"method": "vdW-DF2", "program": "VASP 6.6.1", "values": {"formation energy": -2.244}}, {"method": "vdW-DF3-opt2", "program": "VASP 6.6.1", "values": {"formation energy": -2.139}}], "meta-GGAs": [{"method": "LAK", "program": "VASP 6.6.1", "values": {"formation energy": -2.162}, "notes_on_the_results": {"notes": ["Its formation energy is from rhombohedral Bi (space group R-3m), bcc V (space group Im-3m, antiferromagnetic in LAK, unlike the real metal) and O₂ molecules."]}}, {"method": "MS2", "program": "VASP 6.6.1", "values": {"formation energy": -1.995}}, {"method": "revTPSS", "program": "VASP 6.6.1", "notes": ["In our tests this functional took one or more elements, which it isn't run on, to energies that seem too low by over 0.1 eV per atom. A compound could do the same."], "values": {"formation energy": -1.948}}, {"method": "r²SCAN", "program": "our DFT code", "values": {"formation energy": -2.116, "cohesive energy": 5.17}, "vCPU_hours": 0.1, "longest_run": "Our DFT code, r²SCAN single point with band energies (12 atoms, 75 k-points, bands at 58 k-points): 17 s on 4 vCPUs (Intel Xeon)"}, {"method": "r²SCAN", "program": "VASP 6.6.1", "values": {"formation energy": -2.125, "cohesive energy": 5.15}}, {"method": "r²SCAN", "program": "ABINIT 10.8.3", "notes": ["With this program's PAW files, the formation energies of some oxides, nitrides and fluorides lay 0.04 to 0.07 eV per atom from another program's in tests."], "values": {"formation energy": -2.089}}, {"method": "r²SCAN+D3", "program": "our DFT code", "values": {"formation energy": -2.135}, "vCPU_hours": 0.099, "longest_run": "Our DFT code, r²SCAN+D3 single point with band energies (12 atoms, 75 k-points, bands at 82 k-points): 16 s on 4 vCPUs (AMD EPYC)"}, {"method": "r²SCAN+D4", "program": "our DFT code", "values": {"formation energy": -2.168}, "vCPU_hours": 0.1, "longest_run": "Our DFT code, r²SCAN+D4 relaxation (12 atoms, 75 k-points, 5 steps): 18 s on 4 vCPUs (Intel Xeon)"}, {"method": "r²SCAN+rVV10", "program": "our DFT code", "values": {"formation energy": -2.173, "cohesive energy": 5.32}, "vCPU_hours": 0.1, "longest_run": "Our DFT code, r²SCAN+rVV10 relaxation (12 atoms, 75 k-points, 5 steps): 13 s on 4 vCPUs (AMD EPYC)"}, {"method": "SCAN", "program": "VASP 6.6.1", "values": {"formation energy": -2.071}, "notes_on_the_results": {"notes": ["Its formation energy is from rhombohedral Bi (space group R-3m), bcc V (space group Im-3m, ferromagnetic in SCAN, unlike the real metal) and O₂ molecules."]}}, {"method": "r²SCAN+rVV10, corrected for spin–orbit coupling", "program": "our DFT code", "structure_from": "r²SCAN+rVV10", "spin_orbit_shift_from": {"formation energy": "r²SCAN+rVV10+SOC in our DFT code"}, "values": {"formation energy": -2.081}, "vCPU_hours": 0.053, "longest_run": "Our DFT code, r²SCAN+rVV10+SOC single point with band energies (12 atoms, 36 k-points, bands at 11 k-points): 6 s on 16 vCPUs (AMD EPYC)"}, {"method": "r²SCAN, corrected for spin–orbit coupling", "program": "our DFT code", "structure_from": "r²SCAN", "spin_orbit_shift_from": {"formation energy": "r²SCAN+SOC in our DFT code"}, "values": {"formation energy": -2.022}, "vCPU_hours": 0.058, "longest_run": "Our DFT code, r²SCAN+SOC single point with band energies (12 atoms, 36 k-points, with a search for the band edges over many further k-points): 7 s on 16 vCPUs (Intel Xeon)"}], "functionals with a Hubbard U": [{"method": "PBE+U", "program": "our DFT code", "is_fitted_to_such_measurements": true, "notes": ["The reference energies of O₂, F₂, Cl₂ and each metal with a U, and most values of U, were fitted to measured formation enthalpies, which may have included this crystal's."], "values": {"formation energy": -2.105}, "vCPU_hours": 0.12, "longest_run": "Our DFT code, PBE+U single point with band energies (12 atoms, 245 k-points, bands at 81 k-points): 19 s on 4 vCPUs (AMD EPYC)"}], "hybrid functionals": [{"method": "B3LYP", "program": "our DFT code", "values": {}, "vCPU_hours": 0.31, "longest_run": "Our DFT code, B3LYP single point with band energies (12 atoms, 75 k-points, bands at 5 k-points): 22 s on 16 vCPUs (Intel Xeon)"}, {"method": "HSE06", "program": "our DFT code", "values": {"formation energy": -1.945}, "vCPU_hours": 0.42, "longest_run": "Our DFT code, HSE06 single point with band energies (12 atoms, 75 k-points, bands at 5 k-points): 34 s on 16 vCPUs (Intel Xeon)", "notes_on_the_results": {"notes": ["Its formation energy is from rhombohedral Bi (space group R-3m), bcc V (space group Im-3m, ferromagnetic in the lowest state that our search found in HSE06, unlike the real metal; the moments lower it by about 35 meV per atom) and O₂ molecules."]}}, {"method": "HSE06+D3", "program": "our DFT code", "values": {"formation energy": -1.95}, "vCPU_hours": 0.26, "longest_run": "Our DFT code, HSE06+D3 relaxation (12 atoms, 32 k-points, 5 steps): 19 s on 16 vCPUs (AMD EPYC)", "notes_on_the_results": {"notes": ["Its formation energy is from rhombohedral Bi (space group R-3m), bcc V (space group Im-3m, ferromagnetic in the lowest state that our search found in HSE06+D3, unlike the real metal; the moments lower it by about 35 meV per atom) and O₂ molecules."]}}, {"method": "HSEsol", "program": "our DFT code", "values": {"formation energy": -2.01}, "vCPU_hours": 0.53, "longest_run": "Our DFT code, HSEsol relaxation (12 atoms, 32 k-points, 6 steps): 58 s on 16 vCPUs (AMD EPYC)", "notes_on_the_results": {"notes": ["Its formation energy is from rhombohedral Bi (space group R-3m), bcc V (space group Im-3m, ferromagnetic in the lowest state that our search found in HSEsol, unlike the real metal) and O₂ molecules."]}}, {"method": "PBE0", "program": "our DFT code", "values": {}, "vCPU_hours": 0.32, "longest_run": "Our DFT code, PBE0 relaxation (12 atoms, 32 k-points, 5 steps): 26 s on 16 vCPUs (Intel Xeon)"}, {"method": "r²SCAN0", "program": "our DFT code", "values": {}, "vCPU_hours": 0.38, "longest_run": "Our DFT code, r²SCAN0 relaxation (12 atoms, 32 k-points, 5 steps): 40 s on 16 vCPUs (Intel Xeon)"}, {"method": "r²SCANh", "program": "our DFT code", "values": {}, "vCPU_hours": 0.26, "longest_run": "Our DFT code, r²SCANh relaxation (12 atoms, 32 k-points, 5 steps): 17 s on 16 vCPUs (AMD EPYC)"}, {"method": "HSE06, corrected for spin–orbit coupling", "program": "our DFT code", "structure_from": "HSE06", "spin_orbit_shift_from": {"formation energy": "r²SCAN+SOC in our DFT code"}, "values": {"formation energy": -1.851}, "vCPU_hours": 0.46, "longest_run": "Our DFT code, HSE06+SOC single point with band energies (12 atoms, 32 k-points, bands at 3 k-points): 74 s on 16 vCPUs (AMD EPYC)", "notes_on_the_results": {"notes": ["Its formation energy is from rhombohedral Bi (space group R-3m), bcc V (space group Im-3m, ferromagnetic in the lowest state that our search found in HSE06, unlike the real metal; the moments lower it by about 35 meV per atom) and O₂ molecules."]}}]}, "without_a_value": [{"methods": ["AM05 in VASP"], "why": "It ran, and gave no value of this that we count. Its report says: Elemental O couldn't be calculated in AM05, so there is no formation energy."}, {"methods": ["r²SCAN-L in VASP"], "why": "Our set-up doesn't run it."}, {"methods": ["OFR2 in VASP"], "why": "Our set-up doesn't run it."}]}